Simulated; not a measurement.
{"formula": "CrFeAl", "space_group": "I4mm", "property": "orbital make-up of the electronic states", "method": {"name": "r²SCAN, with Löwdin's projections of the states", "program": "our DFT code", "known_error": "In our tests on 61 crystals, our DFT code and VASP agreed within 0.05 eV on a centre and 1 point on a share nine times in ten, but another choice of orbitals often changes a share by 10 to 60% of itself, and typically moves a centre by 0.1 eV, or by 0.3 for an early metal's d and 0.7 for a metal's p."}, "notes": ["Our DFT code projects the states on free atoms' orbitals, made orthogonal by Löwdin's method, and our own script averages over energy, so counts and shares are approximate.", "A shell's centre is the mean energy of the middle 80% of its filled states, over all its element's atoms, and its marks are the means around their 10% and 90% points. Its count includes its share of the bonds, so a formally empty shell has one too.", "Energies are from the Fermi level, and states are counted down to −12 eV, or −17 for Cr 3d and Al 3p. A shell may have gaps between its marks, so its centre is a mean and needn't be a level. Weight in a distant band can pull a mark far out, and the centre too.", "Densities of states are of both spins, and are converged to about 5%, except beside narrow peaks and in dips. Those at the Fermi level are averaged over about 0.1 eV, so beside a steep edge they take in its tail.", "The rest of the states lies in shells that aren't named, such as most elements' outer s, or in no orbital, as between the atoms. Most metals' empty p shells aren't projected on, so their neighbours' counts and shares take in part of that weight.", "The remaining notes are on the crystal's structure and ground state.", "r²SCAN puts the magnetic metals Cr, Fe and Co too low in energy beside many of their compounds, so one that has been made can seem unstable, most of all where that element is among its competing phases.", "r²SCAN can give a metal moments that are too large, or that the real one lacks, and can choose the wrong order."], "caution": "The crystal's structure or ground state is in some doubt; see the notes after the results.", "structure": {"cell": {"a": 2.891, "c": 9.066}, "sites": [["Cr", "2a", 0, 0, 0], ["Fe", "2a", 0, 0, 0.3431], ["Al", "2a", 0, 0, 0.6851]], "relaxed_in": "r²SCAN", "starting_structure": "a calculated one from the Alexandria database"}, "values": {"filled_shells": {"Cr 3d": {"electrons_per_atom": 5.1, "centre_eV": -2.1, "lower_mark_eV": -4.1, "upper_mark_eV": -0.4}, "Fe 3d": {"electrons_per_atom": 6.9, "centre_eV": -2.07, "lower_mark_eV": -3.8, "upper_mark_eV": -0.5}, "Al 3p": {"electrons_per_atom": 2.5, "centre_eV": -3.71, "lower_mark_eV": -7.2, "upper_mark_eV": -1.1}}, "states_at_the_fermi_level_per_eV_per_atom": 0.67, "mean_states_per_eV_per_atom_in_ranges_from_the_fermi_level": {"−1.5 to 0 eV": 1.1, "−0.3 to 0 eV": 0.9, "0 to 0.3 eV": 0.54, "0 to 1.5 eV": 0.62}, "shares_at_the_fermi_level_percent": {"Cr 3d": 45, "Fe 3d": 38, "Al 3p": 7, "the rest": 10}, "states_at_the_fermi_level_per_eV_per_atom_of_its_element": {"Cr 3d": 0.9, "Fe 3d": 0.76, "Al 3p": 0.15}}, "ground_state": {"method": "r²SCAN", "program": "our DFT code", "energy_above_hull_meV_per_atom": 185, "magnetic_order": "antiferromagnetic"}, "notes_on_the_results": {"notes": ["Within 1.5 eV of the Fermi level the density of states, per eV and atom and averaged over about 0.1 eV, is highest (1.36) at −0.95 eV. Within 1.5 eV of the Fermi level it is lowest (0.38) at +0.50 eV.", "The remaining notes are on the crystal's structure and ground state.", "In its magnetic order, a distortion strains the crystal by up to 0.3%, which is averaged out in the structure that is given."]}, "run_times": {"this_property": ["Our DFT code, r²SCAN single point with density of states (6 atoms, 900 k-points, 5,184-point k-mesh for the density of states, spin-polarised): 74 s on 16 vCPUs (AMD EPYC)."]}}